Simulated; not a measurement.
{"formula": "MgAg6Ga2", "space_group": "C2/m", "property": "relaxed structure and formation energy", "method": {"name": "r²SCAN", "program": "dft", "known_error": "On alloys and other crystals with few anions or none in our tests, it missed measured formation enthalpies by 0.05 eV per atom and volumes by 1.5% on average. Its competing phases and elements may have used any of our builds. Put on one zero, their energies agreed within 0.13 meV per atom in nine of ten, but about one magnetic run in fifty ended in another state."}, "notes": ["A learned potential took the relaxation's first steps, and DFT finished it. No distortion of lower symmetry was looked for, except any that an order of spins or orbitals brings, so the crystal may be unstable against one.", "The hull is built from a list of measured and predicted phases of these elements, in the same method. Most of those were relaxed by a learned potential and then loosely by DFT, which in a few left the potential's cell as it was.", "In our tests the cohesive energies of 22 transition metals missed by 0.4 eV per atom on average, and a compound carries its elements' errors in proportion.", "The states at the Fermi level are averaged over about 0.1 eV.", "A label such as Ag1 counts that element's sites, in the structure's order.", "The formation energy is relative to hcp Mg, fcc Ag and α-Ga.", "Our list of phases has no other structure of this formula, so none was compared."], "structure": {"cell": {"a": 8.891, "b": 4.171, "c": 8.6, "beta": 105.53}, "sites": [["Mg", "2a", 0, 0, 0], ["Ag", "4i", 0.0016, 0, 0.6708], ["Ag", "4i", 0.3316, 0, 0.4441], ["Ag", "4i", 0.3347, 0, 0.1077], ["Ga", "4i", 0.3282, 0, 0.7688]], "relaxed_in": "r²SCAN", "before_relaxation": {"source": "a calculated one from the Alexandria database", "space_group": "C2/m", "cell": {"a": 9.246, "b": 4.365, "c": 8.595, "beta": 113.27}, "sites": [["Mg", "2a", 0, 0, 0], ["Ag", "4i", 0.0084, 0, 0.6722], ["Ag", "4i", 0.329, 0, 0.436], ["Ag", "4i", 0.3435, 0, 0.0961], ["Ga", "4i", 0.3279, 0, 0.759]]}}, "values": {"formation_energy_eV_per_atom": -0.041, "energy_above_hull_meV_per_atom": 23, "cohesive_energy_eV_per_atom": 2.77, "band_gap_eV": 0.0, "states_at_fermi_level_per_eV_per_atom": 0.27, "unenhanced_sommerfeld_coefficient_mJ_per_K2_per_mol_of_atoms": 0.63, "density_g_per_cm3": 8.77, "volume_Å3_per_atom": 17.07, "magnetic_order": "none", "dimensions_of_bonding": 3, "is_polar": false, "nearest_neighbours_Å": {"Ag–Ga": 2.8, "Mg–Ag": 2.83}, "neighbours": {"Mg": "8 Ag (2 at 2.83, 4 at 2.85 and 2 at 2.87 Å) and 4 Ga at 3.00 Å [cuboctahedron]", "Ag1": "3 Ga (1 at 2.80 and 2 at 2.85 Å), 1 Mg at 2.83 Å and 8 Ag at 2.86 to 2.98 Å [cuboctahedron]", "Ag2": "3 Ga (1 at 2.80 and 2 at 2.89 Å) and 9 Ag at 2.85 to 2.98 Å [cuboctahedron]", "Ag3": "3 Mg (2 at 2.85 and 1 at 2.87 Å), 4 Ga at 2.90 Å and 5 Ag (1 at 2.90, 2 at 2.92 and 2 at 2.93 Å) [cuboctahedron]", "Ga": "10 Ag at 2.80 to 2.90 Å and 2 Mg at 3.00 Å [cuboctahedron]"}, "lowest_mixture_of_other_formulas": [{"formula": "Ag7Ga2", "space_group": "P-62m", "share_of_atoms": 0.525, "formation_energy_eV_per_atom": -0.014, "structure_is_by_analogy": true}, {"formula": "Mg2Ag6Ga", "space_group": "P4_2/mnm", "share_of_atoms": 0.388, "formation_energy_eV_per_atom": -0.114, "structure_is_from": "Alexandria"}, {"formula": "Mg2Ga5", "space_group": "I4/mmm", "share_of_atoms": 0.087, "formation_energy_eV_per_atom": -0.137, "structure_is_from": "the Materials Project"}], "energy_above_that_mixture_meV_per_atom": 23}, "notes_on_the_results": {"notes": ["No lower state came from starting with parallel spins."]}, "run_times": {"relaxation_and_ground_state": ["The learned potential PET-MAD, first guess at the structure, which DFT may not use (9 atoms): 18 s on 4 vCPUs (AMD EPYC).", "r²SCAN single point, 4 runs (9 atoms): from 9 s (64 k-points, spin-polarised) to 14 s (192 k-points, spin-polarised, light settings) on 4 vCPUs (AMD EPYC), summing to 47 s.", "r²SCAN single point (9 atoms, 576 k-points): 9 s on 16 vCPUs (AMD EPYC).", "r²SCAN relaxation, 2 runs (9 atoms): 17 s (240 k-points, 7 steps) and 46 s (576 k-points, 13 steps) on 16 vCPUs (AMD EPYC).", "r²SCAN single point with band energies (9 atoms, 300 k-points, bands at 432 k-points): 18 s on 16 vCPUs (AMD EPYC).", "Together these used 28 vCPU-minutes."]}}